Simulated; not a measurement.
{"formula": "PdPtAgSb", "space_group": "F-43m", "property": "optical response and colour of a metal", "method": {"name": "r²SCAN", "program": "dft", "known_error": "In our tests on 21 metals, its reflectance near 633 nm missed the measured one by 4 percentage points in the median, but by 19 to 28 in copper, TiN and AuAl₂, and in an earlier test by 38 in VN."}, "notes": ["The spectrum is that of independent particles, without local fields or spin–orbit coupling. The free electrons' damping isn't calculated, but taken as 0.1 eV. The transitions between bands are smeared by 0.1 eV, and their lifetimes, which would smooth peaks and dips, are left out.", "A reflectance is a flat surface's at normal incidence, and the colour is that of its mirror reflection in daylight. They and ε are means over polarisations. The film is free-standing and has that mean ε, and the sunlight is AM1.5G. The sphere is far smaller than the wavelength, and a value for a range is a mean over photon energy. The dip is the lowest clear local minimum from 390 to 750 nm, and its place is only rough.", "r²SCAN puts the filled d bands of Ag too high, so any transitions from them begin too low, in a true metal by some tenths of an eV.", "The lowest plasmon is taken as the first energy at which ε₁ rises through zero with an ε₂ under 2, or under 5 if that zero is sharp. The strongest peak of energy loss can lie far higher. Over 8 eV ε₁ often grazes zero, so the plasmon can be many eV wide, and another zero could have counted. Its energy hasn't been tested against measurement."], "values": {"unscreened_plasma_energy_of_free_electrons_eV": 6.07, "lowest_plasmon_eV": 11.81, "interband_onset_eV": null, "reflectance_percent": {"450 nm": 52, "550 nm": 43, "633 nm": 33, "650 nm": 34}, "permittivity_at_633_nm": {"ε1": 3.0, "ε2": 8.1}, "dip_in_reflectance": {"wavelength_nm": 640, "reflectance_percent": 33}, "interband_ε2": {"0.5 eV": 70, "0.75 eV": 58, "1 eV": 30, "1.25 eV": 10, "1.5 eV": 6.3, "2 eV": 8.1, "3 eV": 12, "5 eV": 6.9}, "colour_CIELAB": {"L*": 72, "a*": -10, "b*": -9, "C*": 14}, "sunlight_absorbed_by_an_opaque_piece_percent": 37, "daylight_through_a_10_nm_film_percent": 31, "absorption_of_a_small_sphere_in_water_um2_per_um3": {"400 to 700 nm": 17, "700 to 1350 nm": 8.2}, "mean_interband_ε2_from_800_to_2500_nm": 35}, "structure": {"cell": {"a": 6.511}, "sites": [["Pd", "4a", 0, 0, 0], ["Pt", "4b", 0.5, 0.5, 0.5], ["Ag", "4c", 0.25, 0.25, 0.25], ["Sb", "4d", 0.75, 0.75, 0.75]], "relaxed_in": "r²SCAN", "starting_structure": "a calculated one from the Alexandria database"}, "ground_state": {"method": "r²SCAN", "program": "dft", "energy_above_hull_meV_per_atom": 93, "magnetic_order": "none"}, "notes_on_the_results": {"notes": ["The mean ε₁ first rises through zero at 1.85 eV, but with an ε₂ of 7.1 that is too damped to count as a plasmon. The lowest zero that is sharp, or has little loss, is the plasmon at 11.81 eV.", "Up to 8 eV, the mean ε₂ of the transitions between bands has local peaks of 84 at 0.6 eV, 23 at 2.4 eV and 7.7 at 6.5 eV. It is already over 1 at 0.3 eV, the lowest energy that is looked at, so no onset is given. A clear window, in which it stays under 1 just above the plasmon, is looked for only where the plasmon lies under 5 eV.", "Between 0.5 and 5 eV, a small sphere of it in water absorbs with its most prominent peak at 1.75 eV, where its cross-section for each volume is 28 μm² per μm³ and ε is −3.1 + 6.8i. By 5 eV that cross-section has risen further, to 59. The sphere's plasmon needs ε₁ near −3.5 and a small ε₂."]}, "run_times": {"this_property": ["r²SCAN single point with independent-particle optics (4 atoms, 1,024 k-points, 68 bands, k·p interpolation between the k-points): 19 s on 4 vCPUs (AMD EPYC)."]}}